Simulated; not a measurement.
{"formula": "CoPtTeO6", "space_group": "P4_2nm", "property": "magnetic ordering temperature, exchange couplings and magnons", "method": {"name": "r²SCAN+U (U = 2.3 eV on Co) fit to collinear orders' energies, with a classical Monte Carlo", "program": "The DFT code and UppASD 6.0.2", "known_error": "On oxides and fluorides with a U it was mostly too low, and came within a quarter of the measured ordering temperature for 7 of 9 in our first test but only 1 of 11 in a second, where it gave 0.1 to 2 times the measured one, and it was far too high for a ferromagnetic iodide."}, "notes": ["These values belong to the calculated collinear order, which may well not be the real one, and another order would have others.", "The couplings are from the energies of collinear orders, with the relaxed crystal held. 14 runs were made, in cells of up to 36 atoms. The k-meshes have 50 to 100 points.", "The model leaves out anisotropy, which can hold a collinear order against a small gain.", "The Curie–Weiss temperature is much rougher than an ordering temperature, and can have the wrong sign where couplings compete.", "A coupling's neighbours are the number of such pairs that an atom of its first site has, on average.", "With the same couplings, quantum spins S would have mean-field and Curie–Weiss temperatures (S + 1)/S times as large as these classical ones.", "With a U the couplings and magnons may still be too strong. Classical spins order too low, which can hide that in the temperature.", "The values leave out spin–orbit coupling.", "The remaining notes are on the crystal's structure and ground state.", "In our tests on oxides, the gap in r²SCAN with a U missed measured ones by 0.5 eV on average, and was about as often too wide as too narrow.", "r²SCAN+U can choose the wrong magnetic order, or give one to a crystal that really has none."], "caution": "Some of these results are doubtful; see the notes after them.", "structure": {"cell": {"a": 4.597, "c": 9.331}, "sites": [["Co", "2a", 0, 0, 0], ["Pt", "2a", 0, 0, 0.3338], ["Te", "2a", 0, 0, 0.669], ["O", "4c", 0.1897, 0.1897, 0.5045], ["O", "4c", 0.1923, 0.1923, 0.8286], ["O", "4c", 0.1995, 0.1995, 0.1682]], "relaxed_in": "r²SCAN+U (U = 2.3 eV on Co)", "starting_structure": "a calculated one from the Alexandria database"}, "values": {"neel_temperature_K": null, "mean_field_temperature_K": null, "curie_weiss_temperature_K": -51, "model_keeps_the_order": false, "magnon_bandwidth_meV": null, "mean_spins_with_what_they_induce_μB": {"Co": 3.0}, "chief_couplings": [{"pair": "Co–Co", "distance_Å": 4.6, "neighbours": 4, "spins": "half opposed", "J_meV": -0.88}, {"pair": "Co–Co", "distance_Å": 5.69, "neighbours": 4, "spins": "half opposed", "J_meV": -0.52}, {"pair": "Co–Co", "distance_Å": 5.69, "neighbours": 4, "spins": "half opposed", "J_meV": -0.32}, {"pair": "Co–Co", "distance_Å": 6.5, "neighbours": 2, "spins": "opposed", "J_meV": -3.17}]}, "ground_state": {"method": "r²SCAN+U", "program": "dft", "energy_above_hull_meV_per_atom": 0, "magnetic_order": "antiferromagnetic"}, "notes_on_the_results": {"notes": ["They are fitted to E = −Σ J e·e over pairs of unit vectors, so a positive J favours parallel spins. There are 5 couplings, out to 9.3 Å, which take in those of longer bonds. Of the couplings, 1 is too small to tell from none, and taken as none. The fit has no separate term for 4 bonds within that reach. The fit misses the energies by 0.03 meV per spin, where those energies span 9.8 meV per spin.", "All of one atom's couplings add up to: Co +6.33 meV. In such a sum each counts as positive where it favours this order. In the model, parallel spins lie 9.8 meV per spin above this order, with the structure held.", "Cooled in UppASD, the model ends in a spiral or canted state, 0.19 meV per spin below this order. That gain is 5.6% of the cooled state's energy. In that state the Co–Co pairs at 4.60 Å that are parallel in this order have a mean cosine of −0.14, and the Co–Co pairs at 5.69 Å that are parallel in this order have a mean cosine of −0.08.", "In a classical Monte Carlo (UppASD) the cooled state orders at 5.4 K, against 25 K in mean field. Since that state isn't the collinear order that was calculated, neither of its temperatures is given as a value. In one direction its order has next to no stiffness, since its layers or chains are hardly coupled or since couplings cancel, and a lone layer or chain of such spins never quite orders. So the Monte Carlo's figure is only an estimate: the temperature at which the order spreads across the finite sample that was simulated, or across one of its layers. Whether and where the real crystal orders would depend on its anisotropy and on quantum fluctuations, which are left out."]}, "run_times": {"this_property": ["r²SCAN+U single point, 12 runs (36 atoms, spin-polarised): from 25 s (75 k-points) to 68 s (60 k-points) on 16 vCPUs (AMD EPYC), summing to 8.0 min.", "r²SCAN+U single point, 2 runs (18 atoms, 100 k-points, spin-polarised): 31 to 44 s each on 4 vCPUs (AMD EPYC).", "UppASD, classical Heisenberg Monte Carlo temperature scan with the model's ground state (4 spins and 28 couplings per cell, supercells of some thousands of spins): 33 s on 16 vCPUs (AMD EPYC).", "Together these used 2.4 vCPU-hours."]}}